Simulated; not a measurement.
{"formula": "RbTlSiSe3", "space_group": "C2/m", "property": "electric field gradients and quadrupole couplings", "method": {"name": "r²SCAN+rVV10", "program": "dft", "known_error": "In our tests on 74 crystals, 83 quadrupole couplings of various elements lay typically 10% from the measured ones, and within 25% four times in five, though small ones can be far off."}, "notes": ["The gradients are for atoms at rest. Vzz is the tensor's principal value of largest size. A coupling is the size of eQVzz/h, for the isotope's tabulated quadrupole moment Q (Stone, IAEA, INDC(NDS)-0833, 2021). A site's number counts its element's sites in the structure's order.", "Spin–orbit coupling is left out, which can move the gradients at and beside Tl. In our tests it moved some heavy elements' by next to nothing, and Bi's in Bi₂Se₃ by over half.", "We haven't compared a gradient at Tl with measurement, so the known error doesn't cover it.", "The remaining notes are on the crystal's structure and ground state.", "The gap in r²SCAN+rVV10 is typically 20 to 30% too narrow, by our tests."], "caution": "Some of these results are doubtful; see the notes after them.", "values": {"sites": {"Rb": {"Vzz_1e21_V_per_m2": 2.84, "asymmetry": 0.11, "Vzz_axis": "at 55° to its shortest bond (to Se)", "isotope": "87Rb", "quadrupole_coupling_size_MHz": 9.18, "highest_NQR_line_MHz": 4.6}, "Tl": {"Vzz_1e21_V_per_m2": -11.6, "asymmetry": 0.45}, "Si": {"Vzz_1e21_V_per_m2": -2.24, "asymmetry": 0.96}, "Se1": {"Vzz_1e21_V_per_m2": -27.3, "asymmetry": 0.61}, "Se2": {"Vzz_1e21_V_per_m2": 24.7, "asymmetry": 0.14}, "Se3": {"Vzz_1e21_V_per_m2": 27.3, "asymmetry": 0.3}}}, "structure": {"cell": {"a": 13.192, "b": 6.948, "c": 9.682, "beta": 123.85}, "sites": [["Rb", "4i", 0.2045, 0, 0.827], ["Tl", "4i", 0.3951, 0, 0.607], ["Si", "4i", 0.1146, 0, 0.1845], ["Se", "4g", 0, 0.2485, 0], ["Se", "4i", 0.1078, 0, 0.4092], ["Se", "4i", 0.3042, 0, 0.2419]], "relaxed_in": "r²SCAN+rVV10", "starting_structure": "a calculated one from the Open Quantum Materials Database"}, "ground_state": {"method": "r²SCAN+rVV10", "program": "dft", "energy_above_hull_meV_per_atom": 0, "magnetic_order": "none"}, "notes_on_the_results": {"notes": ["Where the asymmetry is near 1, Vzz's sign and axis say little."]}, "run_times": {"this_property": ["r²SCAN+rVV10 single point with electric field gradients (12 atoms, 108 k-points): 23 s on 16 vCPUs (Intel Xeon)."]}}